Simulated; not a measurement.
{"formula": "LiPbVO4", "space_group": "P2_1/m", "property": "spin–orbit splittings at the band edges", "method": {"name": "r²SCAN with spin–orbit coupling", "program": "dft", "known_error": "In our tests on 11 semiconductors with no atom heavier than tellurium, r²SCAN's split-off energies were typically 5% under the measured ones (in Carrier and Wei, arXiv:cond-mat/0403409), while its gaps are usually too narrow, and its spin splittings have had only one test against measurement (Sakano et al., arXiv:1205.3005)."}, "notes": ["The bands, and so the gap, were made self-consistent with spin–orbit coupling, with no atom moved.", "The crystal has an inversion, which with time reversal keeps every level twofold, so no band's spins are split.", "Coordinates of k are in the reciprocal axes of the conventional cell.", "The remaining notes are on the crystal's structure and ground state.", "In a chromate or an alkali metal's vanadate, the gap in r²SCAN+rVV10 can be too wide, as four were by 15 to 23% in our tests.", "With spin–orbit coupling a gap in r²SCAN+rVV10 is usually too narrow, so it needn't be nearer the real one than the gap without."], "values": {"r²SCAN_gap_without_the_coupling_eV": 3.59, "r²SCAN_gap_with_the_coupling_eV": 3.4, "valence_top_at": "Γ", "conduction_bottom_at": "zone-boundary point k = (0, 0, 0.5)", "valence_spin_splitting_meV": 0, "valence_spin_splitting_coefficient_α_eV_Å": 0, "conduction_spin_splitting_meV": 0, "conduction_spin_splitting_coefficient_α_eV_Å": 0}, "structure": {"cell": {"a": 5.002, "b": 5.712, "c": 7.009, "beta": 105.11}, "sites": [["Li", "2e", 0.1617, 0.25, 0.1017], ["Pb", "2e", 0.7396, 0.25, 0.4062], ["V", "2e", 0.5651, 0.25, 0.8401], ["O", "2e", 0.235, 0.25, 0.8406], ["O", "2e", 0.7734, 0.25, 0.074], ["O", "4f", 0.3714, 0.5002, 0.2877]], "relaxed_in": "r²SCAN+rVV10", "starting_structure": "a calculated one from the Alexandria database"}, "ground_state": {"method": "r²SCAN+rVV10", "program": "dft", "energy_above_hull_meV_per_atom": 46, "magnetic_order": "none"}, "notes_on_the_results": {"notes": ["Without the coupling, neither edge is a threefold level that lies clear of the other bands, so no split-off energy is given."]}, "run_times": {"this_property": ["r²SCAN single point, 2 runs (14 atoms): 18 s (48 k-points) and 19 s (200 k-points) on 4 vCPUs (Intel Xeon).", "r²SCAN single point with band energies (14 atoms, 48 k-points, bands at 103 k-points): 9 s on 16 vCPUs (Intel Xeon).", "r²SCAN single point with band energies, 2 runs (14 atoms, 48 k-points): 14 s (bands at 20 k-points) and 15 s (bands at 47 k-points) on 4 vCPUs (Intel Xeon).", "r²SCAN+SOC single point with band energies (14 atoms, 48 k-points, with a search for the band edges over many further k-points): 20 s on 16 vCPUs (Intel Xeon).", "Together these used 12 vCPU-minutes."]}}